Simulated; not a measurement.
{"formula": "Y2Ni2Au", "space_group": "Cmmm", "property": "surface energy and work function", "of": {"face": "(0 0 1)", "termination": "half a plane of Y, with Ni2Au at 1.84 Å beneath it as cut"}, "method": {"name": "r²SCAN on a slab", "program": "dft", "known_error": "In our r²SCAN tests, work functions were 0.2 eV too low on average and up to 0.7 (37 faces of 16 crystals), and five elements' mean surface energies within 21% of measurement; compounds' are untested."}, "notes": ["The slab has no spin, so any moment that Ni would take up at the face is left out.", "The surface stress is rough: in our test on one face of a metal, it went from 0.8 to 1.9 N/m with the mesh and the thickness.", "The cut leaves half of one plane on each side, and a face that ends in a whole plane can have very different values.", "The cut breaks 23.2 Y–Ni (2.81 to 2.97 Å), 15.4 Y–Au (3.18 Å) and 11.6 Y–Y (3.54 to 3.67 Å) bonds per nm², for the two new faces together.", "The slab is bare and stoichiometric. A learned potential (PET-OMat) chose its cut and starting positions, from which r²SCAN relaxed it. A reconstruction may have been missed, and no other thickness was tried.", "The values leave out spin–orbit coupling."], "values": {"surface_energy_J_per_m2": 1.52, "work_function_eV": 3.06, "tensile_surface_stress_averaged_over_directions_N_per_m": 1.5, "outer_atoms_move_out_from_slab_middle_A": {"Y": -0.28}}, "structure": {"cell": {"a": 3.803, "b": 13.628, "c": 3.67}, "sites": [["Y", "4i", 0, 0.13, 0], ["Ni", "4j", 0, 0.3009, 0.5], ["Au", "2c", 0.5, 0, 0.5]], "relaxed_in": "r²SCAN", "starting_structure": "a calculated one from the Alexandria database", "slab": {"atoms": 40, "thickness_A": 14.7, "surface_cell": {"a": 3.8, "b": 13.63, "gamma": 90.0}}}, "ground_state": {"method": "r²SCAN", "program": "dft", "energy_above_hull_meV_per_atom": 17, "magnetic_order": "none"}, "notes_on_the_results": {"notes": ["Another cut of this face gives 1.52 J/m², as the mean of its two sides."]}, "run_times": {"this_property": ["The learned potential PET-OMat, first guess at the structure, which DFT may not use (5 atoms): 8 s on 4 vCPUs (AMD EPYC).", "The learned potential PET-OMat, screening and relaxations of candidate slabs, 3 runs (at most 112 atoms): from 44 s (1 face) to 2.0 min (12 faces) on 16 vCPUs (AMD EPYC), summing to 3.5 min.", "r²SCAN relaxation in a fixed cell, 5 runs (cell with vacuum): from 23 s (20 atoms, 49 k-points, 4 steps) to 81 s (20 atoms, 60 k-points, 5 steps) on 16 vCPUs (Intel Xeon), summing to 4.3 min.", "r²SCAN single point, 4 runs: from 63 s (5 atoms, 2,160 k-points) to 2.2 min (10 atoms, 225 k-points, cell with vacuum) on 4 vCPUs (Intel Xeon), summing to 5.9 min.", "r²SCAN single point, 6 runs: from 26 s (10 atoms, 1,080 k-points) to 3.1 min (40 atoms, 60 k-points, cell with vacuum) on 16 vCPUs (Intel Xeon), summing to 7.6 min.", "Together these used 4.5 vCPU-hours.", "These runs were for 5 cuts of its faces together."]}}